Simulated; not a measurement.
{"formula": "Tl3Mg2Cl7", "space_group": "Cmmm", "property": "effective masses", "method": {"name": "r²SCAN+rVV10 without spin–orbit coupling or phonons, as the bare bands' conductivity masses, averaged over each edge's carriers at 300 K", "program": "The DFT code and BoltzTraP2 26.3.1", "known_error": "Without spin–orbit coupling, masses in compounds of Tl, Pb, Bi, Po or At can be far off, and in our tests on two lead chalcogenides were about four times the measured ones or more."}, "notes": ["A carrier's mass is the harmonic mean over directions.", "The distance to the next band is the least at one k-point, among the states within 0.1 eV of the edge.", "Spin–orbit coupling on its heavy atoms can change the masses markedly.", "Coordinates of k are in the reciprocal axes of the conventional cell.", "The remaining notes are on the crystal's structure and ground state.", "Without spin–orbit coupling, the gap in r²SCAN+rVV10 of a halide of Tl or Pb is typically about 10% too narrow.", "With spin–orbit coupling a gap in r²SCAN+rVV10 is usually too narrow, so it needn't be nearer the real one than the gap without."], "caution": "The crystal's structure or ground state is in some doubt; see the notes after the results.", "values": {"electron_mass_mₑ": 0.68, "electron_masses_by_direction_mₑ": {"along a": 0.48, "along c": 0.59, "along b": 1.6}, "electron_density_of_states_mass_mₑ": 1.2, "effective_density_of_conduction_states_at_300_K_per_cm3": 3.4e+19, "conduction_bottom_at": "near k = (0.46, 0.95, 0)", "distance_to_the_next_conduction_band_eV": 0.06, "hole_mass_mₑ": 1.3, "hole_masses_by_direction_mₑ": {"along c": 0.75, "along a": 1.4, "along b": 3.1}, "hole_density_of_states_mass_mₑ": 1.3, "effective_density_of_valence_states_at_300_K_per_cm3": 3.6e+19, "valence_top_at": "zone-boundary point k = (0, 0, 0.5)", "distance_to_the_next_valence_band_eV": 0.21}, "structure": {"cell": {"a": 4.981, "b": 24.718, "c": 4.858}, "sites": [["Tl", "2a", 0, 0, 0], ["Tl", "4i", 0, 0.1903, 0], ["Mg", "4j", 0, 0.3979, 0.5], ["Cl", "2c", 0.5, 0, 0.5], ["Cl", "4i", 0, 0.4011, 0], ["Cl", "4j", 0, 0.0985, 0.5], ["Cl", "4j", 0, 0.3001, 0.5]], "relaxed_in": "r²SCAN+rVV10", "starting_structure": "a calculated one from the Alexandria database"}, "ground_state": {"method": "r²SCAN+rVV10", "program": "dft", "energy_above_hull_meV_per_atom": 21, "magnetic_order": "none"}, "notes_on_the_results": {"notes": ["The remaining notes are on the crystal's structure and ground state.", "The crystal's strongest bonds, judged by their lengths, formed layers before its relaxation, and now form a three-dimensional network."]}, "run_times": {"this_property": ["r²SCAN+rVV10 single point with band energies, 5 runs (12 atoms, 30 k-points): from 8 s (bands at 50 k-points) to 27 s (bands at 320 k-points) on 16 vCPUs (Intel Xeon), summing to 91 s.", "r²SCAN+rVV10 single point with band energies (12 atoms, 30 k-points, bands at 1 k-point): 10 s on 4 vCPUs (Intel Xeon).", "BoltzTraP2, band interpolation and Boltzmann transport (12 atoms, 6 bands, 517 irreducible k-points): 6 s on 4 vCPUs (AMD EPYC).", "Together these used 25 vCPU-minutes."]}}